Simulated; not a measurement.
{"formula": "Ag3Mn2Cl8", "space_group": "C2/m", "property": "band gap", "method": {"name": "HSE06, without phonons or spin–orbit coupling", "program": "dft", "known_error": "In our tests HSE06 and r²SCAN disagreed on which magnets are half-metals, as on Co₂MnSi and Co₂FeSi, and we have no test of one spin's gap against measurement."}, "notes": ["HSE06 exaggerates a metal's splitting of the spins, and can make a half-metal of one that really has no such gap, or no moments.", "The calculation keeps the crystal's symmetry, so it could miss a gap that needs orbitals or charges to order, or atoms to pair.", "The remaining notes are on the crystal's structure and ground state.", "r²SCAN+U+rVV10 can choose the wrong magnetic order, or give one to a crystal that really has none."], "caution": "The crystal's structure or ground state is in some doubt; see the notes after the results.", "values": {"band_gap_eV": 0.0, "gap_of_one_spin_eV": 4.59, "sizes_of_the_largest_moments_within_atomic_spheres_μB": {"Mn": 4.42, "Ag": 0.18}}, "structure": {"cell": {"a": 12.478, "b": 7.448, "c": 6.365, "beta": 94.95}, "sites": [["Ag", "2a", 0, 0, 0], ["Ag", "4h", 0, 0.2428, 0.5], ["Mn", "4i", 0.2642, 0, 0.0062], ["Cl", "4i", 0.1263, 0, 0.6712], ["Cl", "4i", 0.3906, 0, 0.3218], ["Cl", "8j", 0.1477, 0.2423, 0.1627]], "relaxed_in": "r²SCAN+U+rVV10 (U = 1.7 eV on Mn)", "starting_structure": "a calculated one from the Alexandria database"}, "ground_state": {"method": "r²SCAN+U+rVV10", "program": "dft", "energy_above_hull_meV_per_atom": 41, "band_gap_eV": 0.0, "magnetic_order": "ferromagnetic"}, "notes_on_the_results": {"notes": ["It is a half-metal in HSE06: the minority spin has a gap of 4.59 eV, with the Fermi level about 0.8 eV above the gap's lower edge.", "In r²SCAN+U+rVV10 it is a half-metal too.", "The remaining notes are on the crystal's structure and ground state.", "The crystal's relaxation moved far from the starting structure.", "The crystal comes out as a metal with its U, which suits insulators: a U favours moments, and an order of charges or orbitals that would open a gap can be missed."]}, "run_times": {"this_property": ["HSE06 single point with band energies, 2 runs (13 atoms, 50 k-points, bands at 13 k-points, spin-polarised): 1.9 to 2.4 min each on 16 vCPUs (Intel Xeon).", "PBEsol+U single point, 2 runs (13 atoms, 9 k-points, spin-polarised): 6 to 7 s each on 4 vCPUs (Intel Xeon).", "PBEsol+U search for the lowest filling of the orbitals (13 atoms, 9 k-points, spin-polarised, light settings): 8 s on 4 vCPUs (Intel Xeon).", "Together these used 69 vCPU-minutes."]}}